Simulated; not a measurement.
{"formula": "Ti2RhIrAs2", "space_group": "Pm", "property": "band gap", "method": {"name": "HSE06, without phonons or spin–orbit coupling, but for the values that name the coupling", "program": "dft", "known_error": "In our tests on 13 compounds of Ru, Rh or Os without moments, to which it gave under 2.3 eV, HSE06's gap was always wider than the measured one, by 0.35 eV on average."}, "notes": ["The change that spin–orbit coupling makes to the gap is from HSE06 made self-consistent with it.", "Coordinates of k are in the reciprocal axes of the conventional cell."], "values": {"band_gap_eV": 1.73, "gap_type": "direct", "valence_top_at": "Γ", "conduction_bottom_at": "Γ", "least_direct_gap_eV": 1.73, "band_gap_with_spin_orbit_eV": 1.65, "least_direct_gap_with_spin_orbit_eV": 1.65}, "structure": {"cell": {"a": 7.2, "b": 4.158, "c": 13.784, "beta": 100.03}, "sites": [["Ti", "1a", 0, 0, 0], ["Ti", "1a", 0.2481, 0, 0.7498], ["Ti", "1a", 0.4985, 0, 0.5006], ["Ti", "1a", 0.7496, 0, 0.2486], ["Ti", "1b", 0.0017, 0.5, 0.5008], ["Ti", "1b", 0.2491, 0.5, 0.2484], ["Ti", "1b", 0.4999, 0.5, 0.0008], ["Ti", "1b", 0.7517, 0.5, 0.751], ["Rh", "1a", 0.187, 0, 0.5628], ["Rh", "1a", 0.6875, 0, 0.0615], ["Rh", "1a", 0.9373, 0, 0.8132], ["Rh", "1b", 0.1865, 0.5, 0.0616], ["Ir", "1a", 0.4375, 0, 0.3124], ["Ir", "1b", 0.4377, 0.5, 0.813], ["Ir", "1b", 0.688, 0.5, 0.5627], ["Ir", "1b", 0.9373, 0.5, 0.3127], ["As", "1a", 0.1251, 0, 0.3755], ["As", "1a", 0.3745, 0, 0.1239], ["As", "1a", 0.6256, 0, 0.8752], ["As", "1a", 0.8759, 0, 0.6259], ["As", "1b", 0.1239, 0.5, 0.875], ["As", "1b", 0.374, 0.5, 0.625], ["As", "1b", 0.6247, 0.5, 0.375], ["As", "1b", 0.8744, 0.5, 0.1241]], "relaxed_in": "r²SCAN", "starting_structure": "a calculated one from the Open Quantum Materials Database"}, "ground_state": {"method": "r²SCAN", "program": "dft", "energy_above_hull_meV_per_atom": 0, "band_gap_eV": 1.11, "band_gap_with_spin_orbit_eV": 1.01, "magnetic_order": "none"}, "notes_on_the_results": {"notes": ["The conduction bands are as low at the zone-boundary point k = (0.5, 0.5, −0.5), to within 0.01 eV."]}, "run_times": {"this_property": ["HSE06 single point with band energies (24 atoms, 40 k-points, bands at 7 k-points): 76 s on 32 vCPUs (AMD EPYC).", "HSE06 single point with band energies (24 atoms, 8 k-points, bands at 1 k-point): 25 s on 16 vCPUs (AMD EPYC).", "HSE06+SOC single point with band energies (24 atoms, 8 k-points, bands at 1 k-point): 2.7 min on 32 vCPUs (AMD EPYC).", "Together these used 2.2 vCPU-hours."]}}